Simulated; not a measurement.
{"formula": "FeIr4Ga3", "space_group": "P4/mmm", "property": "magnetic moments under pressure", "method": {"name": "r²SCAN, from cells of slightly less and more volume with the shape and atoms relaxed, at 0 K", "program": "dft", "known_error": "In our tests of r²SCAN on three strongly magnetic metals, the net moment's fall with pressure was within 12% of the measured one in two of them, but three times too small in YFe₂, and in 29 crystals whose d ln m/d ln V was 1 or more, another meta-GGA found no magnetic order in half, and typically differed by a factor of two in the rest."}, "notes": ["The values leave out spin–orbit coupling.", "The remaining notes are on the crystal's structure and ground state.", "r²SCAN puts the magnetic metals Cr, Fe and Co too low in energy beside many of their compounds, so one that has been made can seem unstable, most of all where that element is among its competing phases.", "r²SCAN can give a metal moments that are too large, or that the real one lacks, and can choose the wrong order."], "caution": "Some of these results are doubtful; see the notes after them.", "structure": {"cell": {"a": 4.287, "c": 5.984}, "sites": [["Fe", "1a", 0, 0, 0], ["Ir", "4i", 0, 0.5, 0.2507], ["Ga", "1b", 0, 0, 0.5], ["Ga", "1c", 0.5, 0.5, 0], ["Ga", "1d", 0.5, 0.5, 0.5]], "relaxed_in": "r²SCAN", "starting_structure": "a calculated one from the Alexandria database"}, "values": {"log_moment_slope_with_log_volume": 0.71, "hydrostatic_bulk_modulus_GPa": 249}, "ground_state": {"method": "r²SCAN", "program": "dft", "energy_above_hull_meV_per_atom": 6, "magnetic_order": "ferromagnetic", "kind_of_order_is_decided_in_this_method": false}, "notes_on_the_results": {"notes": ["With 2% less and more volume (steps of 0.02 in ln V), and the shape and atoms relaxed, in the same magnetic order, the pressure changes by +5.23 and −4.73 GPa, which is a bulk modulus of 249 GPa. Each 1% of volume changes a by 0.35% and c by 0.29%.", "The integral of the spin density's size, which is 0.61 μB per atom, changes by −1.27% when squeezed and by +1.59% when stretched, so d ln m/d ln V is 0.71. The net moment changes by −0.047 and +0.062 μB per formula unit.", "Its elastic constants didn't settle whether the structure is mechanically stable, and these results are for it with its symmetry kept.", "The remaining notes are on the crystal's structure and ground state.", "The magnetic order is undecided, since the lowest states are too close to rank with confidence."]}, "run_times": {"this_property": ["r²SCAN relaxation in a fixed cell, 7 runs (8 atoms, 768 k-points, spin-polarised): from 9 s (2 steps) to 31 s (3 steps) on 16 vCPUs, summing to 1.7 min."]}}